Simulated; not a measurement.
{"formula": "LiCu3TiS4", "space_group": "P-43m", "property": "the gap in a hybrid whose share of exact exchange follows the crystal's screening", "method": {"name": "a dielectric-dependent hybrid, starting from the crystal as relaxed in r²SCAN", "program": "dft", "run_in": "DD-r²SCANH with spin–orbit coupling", "in_general": "DD-r²SCANH is r²SCAN with a share 1/ε∞ of exact exchange at every range. Elements beyond Ni bring spin–orbit coupling, except beside some lanthanides. Zero-point motion, narrowing wide gaps by up to 1 eV, is omitted. Allowing for both, over 39 solids (Riemelmoser et al., 2026, Nat. Commun. 17, 8323) its mean error was 0.1 eV for gaps under 4.5 eV and 0.4 above. HSE06 rivals it only below 2 eV. The DFT code gives the permittivity and the levels, and our own scripts find the band edges among them.", "caveats": ["This hybrid has no fitted number, but its authors chose r²SCAN as its base by agreement with measured band gaps, and this crystal may have been among those compared."]}, "notes": ["The DFT code calculated the crystal as relaxed in r²SCAN, with no atom moved, in the dielectric-dependent hybrid DD-r²SCANH, which here is r²SCAN with 15.7% exact exchange at every range.", "That share is the inverse of the electronic permittivity, which by perturbation theory in r²SCAN is 6.35."], "structure": {"cell": {"a": 5.475}, "sites": [["Li", "1a", 0, 0, 0], ["Cu", "3c", 0, 0.5, 0.5], ["Ti", "1b", 0.5, 0.5, 0.5], ["S", "4e", 0.2603, 0.2603, 0.2603]], "relaxed_in": "r²SCAN", "starting_structure": "a calculated one, made by putting other elements into a structure from the Materials Project or the Crystallography Open Database and relaxing it with the learned potential PET-OMat"}, "values": {"band_gap_by_DD-r²SCANH_in_eV": 2.76, "excess_of_the_least_direct_gap_over_the_band_gap_by_DD-r²SCANH_in_eV": 0.47, "electronic_permittivity_by_r²SCAN": 6.35}, "notes_on_the_results": {"notes": ["Band gap in DD-r²SCANH, with spin–orbit coupling: 2.76 eV, indirect, from R to X. The least direct gap is 3.23 eV, at a point near k = (0.5, 0.5, 0.29). Without the coupling the band gap is 2.79 eV. Here k is in the reciprocal axes of the conventional cell."]}, "run_times": {"this_calculation": ["r²SCAN DFPT permittivity and Born charges with their ground state (9 atoms, 5×5×5 k-mesh, further k-points of its own for the field's response): 33 s on 4 vCPUs (Intel Xeon).", "r²SCAN-based global hybrid single point with band energies (9 atoms, 54 k-points, bands at 5 k-points): 32 s on 16 vCPUs (AMD EPYC).", "r²SCAN+SOC single point with band energies (9 atoms, 54 k-points, with a search for the band edges over many further k-points): 10 s on 16 vCPUs (AMD EPYC).", "r²SCAN-based global hybrid+SOC single point with band energies (9 atoms, 54 k-points, bands at 2 k-points): 97 s on 16 vCPUs (AMD EPYC).", "Together these used 39 vCPU-minutes."]}}